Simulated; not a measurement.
{"formula": "Li3NiCoMnO6", "space_group": "C2", "property": "the optical frequencies, with the atoms that move in each", "method": {"name": "lattice dynamics at Γ, starting from the crystal as relaxed in vdW-DF3-opt2", "program": "VASP 6.6.1", "run_in": "vdW-DF3-opt2", "as_run": ["VASP calculated the vibrations at Γ from displacements in vdW-DF3-opt2, for the relaxed crystal, in its magnetic order."], "in_general": "The harmonic frequencies at the zone centre of the primitive cell are calculated in the ground state's own method and magnetic order, for a metal or an insulator. They leave out the longitudinal shift, anharmonicity and the rest of the zone, so they can't show that a crystal is stable. Against 15 or more crystals' measurements, r²SCAN's and HSE06's highest frequency was typically 2 or 3% off, more if soft. Our DFT code gives the force constants, or VASP the forces on displaced atoms, from which our own scripts take them. The scripts impose the crystal's symmetry and the acoustic sum rule, and find the modes.", "caveats": ["The real crystal has Ni, Co and Mn mixed on one site. This is an ordered model of it."]}, "notes": ["VASP calculated the vibrations at Γ from displacements in vdW-DF3-opt2, for the relaxed crystal, in its magnetic order."], "values": {"lowest_optical_vibration_at_Γ_in_cm⁻¹": 180, "highest_vibration_at_Γ_without_the_longitudinal_shift_in_cm⁻¹": 577}, "structure": {"cell": {"a": 4.958, "b": 8.585, "c": 4.983, "beta": 109.48}, "sites": [["Li", "2a", 0, 0, 0], ["Li", "2a", 0, 0.3293, 0], ["Li", "2a", 0, 0.6706, 0], ["Ni", "2b", 0, 0.1656, 0.5], ["Co", "2b", 0, 0.8325, 0.5], ["Mn", "2b", 0, 0.499, 0.5], ["O", "4c", 0.2252, 0.6647, 0.7272], ["O", "4c", 0.2483, 0.4909, 0.2764], ["O", "4c", 0.2488, 0.3417, 0.7242]], "relaxed_in": "vdW-DF3-opt2", "starting_structure": "a calculated one from the Materials Project"}, "notes_on_the_results": {"notes": ["Optical vibrations at Γ in cm⁻¹, each with the element that has the largest share of its kinetic energy: 180 (63% Ni), 214 (88% Li), 232 (91% Li), 248 (38% Mn), 264 (68% Ni), 271 (62% Ni), 301 (28% O), 309 (41% Mn), 311 (74% Li), 336 (75% Li), 346 (90% Li), 369 (55% Li), 371 (58% Li), 374 (60% O), 377 (79% O), 386 (66% O), 399 (70% Li), 418 (50% Li), 432 (86% O), 434 (84% O), 444 (74% O), 450 (91% O), 453 (88% O), 479 (98% O), 481 (70% O), 484 (64% O), 491 (93% O), 504 (96% O), 517 (75% O), 520 (79% O), 529 (38% O), 538 (99% O), 577 (100% O). In a polar crystal these are the transverse frequencies.", "Each element's frequency in cm⁻¹, if one of its atoms moved in every primitive cell, all in step, with the other atoms held, as a root mean square over sites and directions: Li 344, Ni 248, Co 344, Mn 328 and O 446. The root mean square of all the frequencies at Γ, with the three acoustic ones as zero, is 391 cm⁻¹."]}, "run_times": {"this_calculation": ["VASP, vdW-DF3-opt2 forces in one displaced cell for Γ phonons, 54 runs (12 atoms, 448 k-points, spin-polarised): 4.8 to 18 min each on 16 vCPUs, summing to 8.0 h."]}}